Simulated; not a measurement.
{"formula": "Sr3Au4In2", "space_group": "C2/m", "property": "electric field gradients and quadrupole couplings", "method": {"name": "r²SCAN", "program": "dft", "known_error": "These runs use's own PAW data, which differ from the ground state's."}, "notes": ["The gradients are for atoms at rest. Vzz is the tensor's principal value of largest size. A coupling is the size of eQVzz/h, for the isotope's tabulated quadrupole moment Q (Stone, IAEA, INDC(NDS)-0833, 2021). A site's number counts its element's sites in the structure's order.", "Spin–orbit coupling is left out, which can move the gradients at and beside Au and In. In our tests it moved some heavy elements' by next to nothing, and Bi's in Bi₂Se₃ by over half."], "caution": "Some of these results are doubtful; see the notes after them.", "structure": {"cell": {"a": 12.06, "b": 4.644, "c": 9.351, "beta": 113.93}, "sites": [["Sr", "2a", 0, 0, 0], ["Sr", "4i", 0.3677, 0, 0.3027], ["Au", "4i", 0.0849, 0, 0.4232], ["Au", "4i", 0.2804, 0, 0.932], ["In", "4i", 0.335, 0, 0.6656]], "relaxed_in": "r²SCAN", "starting_structure": "a calculated one from the Alexandria database"}, "values": {"sites": {"Sr1": {"Vzz_1e21_V_per_m2": -2.31, "asymmetry": 0.16, "isotope": "87Sr", "quadrupole_coupling_size_MHz": 17.0, "highest_NQR_line_MHz": 2.83}, "Sr2": {"Vzz_1e21_V_per_m2": 2.85, "asymmetry": 0.07, "isotope": "87Sr", "quadrupole_coupling_size_MHz": 21.0, "highest_NQR_line_MHz": 3.5}, "Au1": {"Vzz_1e21_V_per_m2": 13.5, "asymmetry": 0.07, "Vzz_axis": "at 90° to its shortest bond (to In)", "isotope": "197Au", "quadrupole_coupling_size_MHz": 178, "highest_NQR_line_MHz": 89.2}, "Au2": {"Vzz_1e21_V_per_m2": 32.2, "asymmetry": 0.48, "Vzz_axis": "at 81° to its shortest bond (to In)", "isotope": "197Au", "quadrupole_coupling_size_MHz": 425, "highest_NQR_line_MHz": 221}, "In": {"Vzz_1e21_V_per_m2": -10.1, "asymmetry": 0.91, "isotope": "115In", "quadrupole_coupling_size_MHz": 188, "highest_NQR_line_MHz": 29.1}}}, "ground_state": {"method": "r²SCAN", "program": "dft", "energy_above_hull_meV_per_atom": 22, "magnetic_order": "none"}, "notes_on_the_results": {"notes": ["By Löwdin's projections in the DFT code, Au1's d orbitals hold 9.66 electrons, and dxy + dx²−y² − (dxz + dyz)/2 − dz² is −0.01, with z along the axis of Vzz; Au2's d orbitals hold 9.70 electrons, and dxy + dx²−y² − (dxz + dyz)/2 − dz² is −0.02, with z along the axis of Vzz. These counts move charge from anions to cations, so they compare only between sites with like neighbours, and to about 0.03 electron. A positive imbalance makes Vzz more positive, but uneven p orbitals, which aren't counted, often outweigh it.", "The gradient at Au1 and Au2 is less sure than the known error says. Those of linear gold(I) were 11 to 38% too small, and those of square-planar gold(III) up to 1.9 mm/s off, most of all where the measured one is near zero.", "At Sr1, Sr2 and In, a coarser mesh of k-points may change the gradient by up to a quarter, or by 0.04 × 10²¹ V/m² where it is small.", "Where the asymmetry is near 1, Vzz's sign and axis say little."]}, "run_times": {"this_property": ["r²SCAN single point with electric field gradients (9 atoms, 1,728 k-points): 43 s on 16 vCPUs (Intel Xeon).", "r²SCAN single point with electric field gradients on a coarser k-mesh as a check (9 atoms, 810 k-points): 53 s on 4 vCPUs (Intel Xeon).", "r²SCAN single point (9 atoms, 432 k-points): 16 s on 16 vCPUs (AMD EPYC).", "Together these used 19 vCPU-minutes."]}}